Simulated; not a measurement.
{"formula": "Bi9I2", "space_group": "P2_1/m", "property": "electric field gradients and quadrupole couplings", "method": {"name": "r²SCAN+rVV10", "program": "dft", "known_error": "In our tests on 74 crystals, 83 quadrupole couplings of various elements lay typically 10% from the measured ones, and within 25% four times in five, though small ones can be far off."}, "notes": ["The gradients are for atoms at rest. Vzz is the tensor's principal value of largest size. A coupling is the size of eQVzz/h, for the isotope's tabulated quadrupole moment Q (Stone, IAEA, INDC(NDS)-0833, 2021, and for Bi arXiv:2503.19488). A site's number counts its element's sites in the structure's order. The gradients are calculated with harder PAW data than usual, which can change the gradients at elements other than Bi by about a tenth.", "Spin–orbit coupling is left out, which can move the gradients at and beside Bi and I. In our tests it moved some heavy elements' by next to nothing, and Bi's in Bi₂Se₃ by over half."], "caution": "Some of these results are doubtful; see the notes after them.", "values": {"sites": {"Bi1": {"Vzz_1e21_V_per_m2": 10.2, "asymmetry": 0.7, "Vzz_axis": "at 71° to its shortest bond (to Bi)", "isotope": "209Bi", "quadrupole_coupling_size_MHz": 104, "highest_NQR_line_MHz": 16.7}, "Bi2": {"Vzz_1e21_V_per_m2": 9.82, "asymmetry": 0.73, "Vzz_axis": "at 75° to its shortest bond (to Bi)", "isotope": "209Bi", "quadrupole_coupling_size_MHz": 100, "highest_NQR_line_MHz": 16.0}, "Bi3": {"Vzz_1e21_V_per_m2": 6.48, "asymmetry": 0.31, "Vzz_axis": "at 77° to its shortest bond (to Bi)", "isotope": "209Bi", "quadrupole_coupling_size_MHz": 66.1, "highest_NQR_line_MHz": 10.9}, "Bi4": {"Vzz_1e21_V_per_m2": 9.63, "asymmetry": 0.18, "Vzz_axis": "at 56° to its shortest bond (to Bi)", "isotope": "209Bi", "quadrupole_coupling_size_MHz": 98.3, "highest_NQR_line_MHz": 16.3}, "Bi5": {"Vzz_1e21_V_per_m2": 8.03, "asymmetry": 0.13, "Vzz_axis": "at 53° to its shortest bond (to Bi)", "isotope": "209Bi", "quadrupole_coupling_size_MHz": 82.0, "highest_NQR_line_MHz": 13.6}, "Bi6": {"Vzz_1e21_V_per_m2": 13.8, "asymmetry": 0.45, "Vzz_axis": "at 84° to its shortest bond (to Bi)", "isotope": "209Bi", "quadrupole_coupling_size_MHz": 140, "highest_NQR_line_MHz": 23.0}, "Bi7": {"Vzz_1e21_V_per_m2": 83.1, "asymmetry": 0.22, "Vzz_axis": "towards a neighbouring I", "isotope": "209Bi", "quadrupole_coupling_size_MHz": 848, "highest_NQR_line_MHz": 141}, "Bi8": {"Vzz_1e21_V_per_m2": 14.3, "asymmetry": 0.35, "Vzz_axis": "towards a neighbouring Bi", "isotope": "209Bi", "quadrupole_coupling_size_MHz": 146, "highest_NQR_line_MHz": 24.1}, "Bi9": {"Vzz_1e21_V_per_m2": 5.62, "asymmetry": 0.64, "Vzz_axis": "at 77° to its shortest bond (to Bi)", "isotope": "209Bi", "quadrupole_coupling_size_MHz": 57.3, "highest_NQR_line_MHz": 9.24}, "I1": {"Vzz_1e21_V_per_m2": 28.0, "asymmetry": 0.7, "isotope": "127I", "quadrupole_coupling_size_MHz": 466, "highest_NQR_line_MHz": 130}, "I2": {"Vzz_1e21_V_per_m2": 31.8, "asymmetry": 0.43, "isotope": "127I", "quadrupole_coupling_size_MHz": 529, "highest_NQR_line_MHz": 153}}}, "structure": {"cell": {"a": 13.35, "b": 4.41, "c": 15.326, "beta": 115.21}, "sites": [["Bi", "2e", 0.0043, 0.25, 0.3328], ["Bi", "2e", 0.1153, 0.25, 0.8104], ["Bi", "2e", 0.1998, 0.25, 0.2815], ["Bi", "2e", 0.3062, 0.25, 0.7515], ["Bi", "2e", 0.3766, 0.25, 0.1604], ["Bi", "2e", 0.5725, 0.25, 0.1062], ["Bi", "2e", 0.6824, 0.25, 0.5714], ["Bi", "2e", 0.7421, 0.25, 0.9826], ["Bi", "2e", 0.9389, 0.25, 0.9292], ["I", "2e", 0.4851, 0.25, 0.6267], ["I", "2e", 0.8369, 0.25, 0.4653]], "relaxed_in": "r²SCAN+rVV10", "starting_structure": "a measured one from the Crystallography Open Database"}, "ground_state": {"method": "r²SCAN+rVV10", "program": "dft", "energy_above_hull_meV_per_atom": 12, "magnetic_order": "none"}, "notes_on_the_results": {"notes": ["At Bi3, a coarser mesh of k-points changes the gradient by 14%.", "At Bi5, a coarser mesh of k-points changes the gradient by 12%.", "At Bi9, a coarser mesh of k-points changes the gradient by 19%.", "By Löwdin's projections, Bi6's p orbital along the axis of Vzz holds 1.02 electrons, and the two across it 1.06 each on average; Bi7's p orbital along the axis of Vzz holds 0.72 electrons, and the two across it 1.00 each on average; Bi8's p orbital along the axis of Vzz holds 1.01 electrons, and the two across it 1.06 each on average. These counts move charge from anions to cations, so they compare only between sites with like neighbours, and to about 0.03 electron. In our tests such counts followed large changes of a gradient, but not always those of about 10%.", "At I1 and I2, a coarser mesh of k-points may change the gradient by up to a quarter, or by 0.04 × 10²¹ V/m² where it is small."]}, "run_times": {"this_property": ["r²SCAN+rVV10 single point with electric field gradients, 2 runs (22 atoms, 800 eV cutoff): 2.4 min (120 k-points) and 4.9 min (264 k-points) on 16 vCPUs (AMD EPYC).", "r²SCAN+rVV10 single point (22 atoms, 120 k-points): 69 s on 16 vCPUs (AMD EPYC).", "Together these used 2.2 vCPU-hours."]}}